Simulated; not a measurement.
{"formula": "Ba(O2)2", "space_group": "C2/c", "property": "relaxed structure and formation energy", "method": {"name": "r²SCAN", "program": "dft", "known_error": "On oxides and halides in our tests, it missed measured formation enthalpies by 0.07 eV per atom and volumes by 1% on average. Its competing phases and elements may have used one too. Put on one zero, their energies agreed within 0.13 meV per atom in nine of ten, but about one magnetic run in fifty ended in another state."}, "notes": ["The hull is built from a list of measured and predicted phases of these elements, in the same method. Most of those were relaxed by a learned potential and then loosely by DFT, which in a few left the potential's cell as it was.", "The states at the Fermi level are averaged over about 0.1 eV.", "A label such as O1 counts that element's sites, in the structure's order.", "The formation energy is relative to bcc Ba and O₂ molecules.", "r²SCAN can give a metal moments that are too large, or that the real one lacks, and can choose the wrong order."], "caution": "Some of these results are doubtful; see the notes after them.", "values": {"formation_energy_eV_per_atom": -1.206, "energy_above_hull_meV_per_atom": 58, "cohesive_energy_eV_per_atom": 3.89, "band_gap_eV": 0.0, "states_at_fermi_level_per_eV_per_atom": 0.4, "unenhanced_sommerfeld_coefficient_mJ_per_K2_per_mol_of_atoms": 0.95, "density_g_per_cm3": 4.63, "volume_Å3_per_atom": 14.45, "magnetic_order": "ferromagnetic", "kind_of_order_is_decided_in_this_method": false, "net_moment_μB_per_formula_unit": 2.0, "dimensions_of_bonding": 3, "is_polar": false, "nearest_neighbours_Å": {"O–O": 1.28, "Ba–O": 2.75}, "neighbours": {"Ba": "12 O at 2.75 to 3.06 Å [2 more O at 3.33 Å]", "O1": "1 O at 1.37 Å and 3 Ba (1 at 2.75, 1 at 2.76 and 1 at 2.79 Å)", "O2": "1 O at 1.28 Å and 3 Ba (1 at 2.95, 1 at 3.00 and 1 at 3.06 Å)"}, "lowest_mixture_of_other_formulas": [{"formula": "BaO2", "space_group": "I4/mmm", "share_of_atoms": 0.6, "formation_energy_eV_per_atom": -2.087, "structure_is_from": "the Materials Project"}, {"formula": "O2", "space_group": "C2/m", "share_of_atoms": 0.4, "formation_energy_eV_per_atom": -0.028, "structure_is_from": "the Materials Project"}], "energy_above_that_mixture_meV_per_atom": 58}, "structure": {"cell": {"a": 5.113, "b": 8.391, "c": 6.74, "beta": 91.89}, "sites": [["Ba", "4e", 0, 0.149, 0.25], ["O", "8f", 0.0636, 0.1685, 0.6617], ["O", "8f", 0.0909, 0.4586, 0.0419]], "relaxed_in": "r²SCAN", "before_relaxation": {"source": "a calculated one from the Alexandria database", "space_group": "C2/c", "cell": {"a": 5.254, "b": 8.527, "c": 6.824, "beta": 91.87}, "sites": [["Ba", "4e", 0, 0.1521, 0.25], ["O", "8f", 0.0709, 0.167, 0.6664], ["O", "8f", 0.0961, 0.4597, 0.0374]]}}, "notes_on_the_results": {"notes": ["DFT reaches this structure both by itself and after a learned potential has taken the relaxation's first steps. No distortion of lower symmetry was looked for, except any that an order of spins or orbitals brings, so the crystal may be unstable against one.", "Through its 12 O, Ba shares faces with 2 Ba, and edges with 8 Ba.", "Another structure of this formula, one from the Materials Project in space group P2_1/c, lies 31 meV per atom above the crystal.", "The magnetic order is undecided, since the lowest states are too close to rank with confidence.", "The crystal's O₂ or O₃ groups have unpaired electrons, which r²SCAN spreads into a band. The superoxides of K, Rb and Cs are really insulators (Kováčik et al., 2012, arXiv:1206.1423), and this crystal may well be one too."]}, "run_times": {"relaxation_and_ground_state": ["The learned potential PET-MAD, first guess at the structure, which DFT may not use (10 atoms): 20 s on 4 vCPUs (Intel Xeon).", "r²SCAN single point, 6 runs (10 atoms): from 10 s (180 k-points, light settings) to 20 s (192 k-points, spin-polarised, light settings) on 4 vCPUs (AMD EPYC), summing to 89 s.", "r²SCAN single point, 14 runs (spin-polarised): from 8 s (20 atoms, 90 k-points, light settings) to 2.3 min (20 atoms, 300 k-points) on 16 vCPUs, summing to 5.9 min.", "r²SCAN relaxation, 6 runs (spin-polarised): from 13 s (10 atoms, 96 k-points, 7 steps) to 95 s (20 atoms, 144 k-points, 10 steps) on 16 vCPUs (AMD EPYC), summing to 4.1 min.", "r²SCAN single point with band energies, 2 runs (10 atoms, 600 k-points, spin-polarised): 18 s (bands at 39 k-points) and 32 s (bands at 398 k-points) on 16 vCPUs (AMD EPYC).", "Together these used 3.0 vCPU-hours."]}}